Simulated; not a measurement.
{"series": "Core levels after a step on bare Ir(111): WCl₅ loses one Cl after another, the first as it arrives from the gas", "what_changes": "the number of ligands already lost", "about": "These values are gathered from the members' own records, and the series may have further members that aren't given here. A pair of members is compared in the methods that have both. The methods disagree on it if two put it in opposite orders, each by more than any stated margin, and it's otherwise too close to tell if one is within that margin. Signs are counted likewise. A percentage is null where the mean size is within the margin. Agreement between methods doesn't show that they're right.", "quantities": [{"quantity": "W 4f7/2 binding energy from the Fermi level, in eV", "methods_and_checks": ["Plane-wave PAW DFT in VASP 6.6.1, as the difference of total energies with and without a core hole, corrected on a surface for the hole's periodic images. Each functional takes the same structure, which r²SCAN+rVV10 in our DFT code relaxed, mostly from a learned potential's proposal. Each element's binding energies are tied to one measured line, so the functionals' agreement on their size shows little, and it's their changes between members that test them. The runs have a frozen core, and on our test molecules r²SCAN's 2p shifts of Al, Si, P and S were on average 6 to 7% larger than all-electron PySCF's, by up to 0.6 eV, and some metals' were off by as large a share or more. A small shift whose initial- and final-state parts nearly cancel can be off by a larger one. A member with unlike atoms of an element gives the sort that its note names. Unless the quantity names an element, that atom can be of another element from one member to the next, as the one that binds comes first. Outside metals each face has its own zero, its vacuum level, so a change of binding energy between faces includes that of their potentials, and spectra wouldn't show it as it stands. Members can differ in their site and coverage, and their own records have the known errors."], "members": [{"member": "0", "note": "4f7/2 of W in Cl4W, bonded to 4 Cl, and to 2 Ir of the surface; its own record has a doubt; its sort is unchecked against measurements", "r²SCAN": 32.44, "RPBE": 32.39, "PBEsol": 32.39}, {"member": "1", "note": "4f7/2 of W in Cl3W, bonded to 3 Cl, and to 4 Ir of the surface; its sort is unchecked against measurements", "r²SCAN": 32.37, "RPBE": 32.27, "PBEsol": 32.26}], "agreement": {"margin": 0.1, "all methods": {"on_each_member's_sign": {"agree": 2, "disagree": 0}, "on_each_pair's_order": {"agree": 0, "disagree": 0, "too_close_to_tell": 1}}, "RPBE against r²SCAN": {"on_each_member's_sign": {"agree": 2, "disagree": 0}, "on_each_pair's_order": {"agree": 0, "disagree": 0, "too_close_to_tell": 1}, "mean_difference": -0.075, "mean_absolute_difference_as_percent_of_the_mean_size": 0.2, "mean_absolute_difference_in_changes_between_members_as_percent_of_their_mean_size": null}, "PBEsol against r²SCAN": {"on_each_member's_sign": {"agree": 2, "disagree": 0}, "on_each_pair's_order": {"agree": 0, "disagree": 0, "too_close_to_tell": 1}, "mean_difference": -0.08, "mean_absolute_difference_as_percent_of_the_mean_size": 0.2, "mean_absolute_difference_in_changes_between_members_as_percent_of_their_mean_size": null}}}, {"quantity": "Cl 2p3/2 binding energy from the Fermi level, in eV", "methods_and_checks": ["Plane-wave PAW DFT in VASP 6.6.1, as the difference of total energies with and without a core hole, corrected on a surface for the hole's periodic images. Each functional takes the same structure, which r²SCAN+rVV10 in our DFT code relaxed, mostly from a learned potential's proposal. Each element's binding energies are tied to one measured line, so the functionals' agreement on their size shows little, and it's their changes between members that test them. The runs have a frozen core, and on our test molecules r²SCAN's 2p shifts of Al, Si, P and S were on average 6 to 7% larger than all-electron PySCF's, by up to 0.6 eV, and some metals' were off by as large a share or more. A small shift whose initial- and final-state parts nearly cancel can be off by a larger one. A member with unlike atoms of an element gives the sort that its note names. Unless the quantity names an element, that atom can be of another element from one member to the next, as the one that binds comes first. Outside metals each face has its own zero, its vacuum level, so a change of binding energy between faces includes that of their potentials, and spectra wouldn't show it as it stands. Members can differ in their site and coverage, and their own records have the known errors."], "members": [{"member": "0", "note": "2p3/2 of Cl, bonded to 3 Ir of the surface; its sort is unchecked against measurements", "r²SCAN": 198.63, "RPBE": 198.73, "PBEsol": 198.8}, {"member": "1", "note": "2p3/2 of Cl, bonded to 3 Ir of the surface; its sort is unchecked against measurements", "r²SCAN": 198.59, "RPBE": 198.68, "PBEsol": 198.74}], "agreement": {"margin": 0.1, "all methods": {"on_each_member's_sign": {"agree": 2, "disagree": 0}, "on_each_pair's_order": {"agree": 0, "disagree": 0, "too_close_to_tell": 1}}, "RPBE against r²SCAN": {"on_each_member's_sign": {"agree": 2, "disagree": 0}, "on_each_pair's_order": {"agree": 0, "disagree": 0, "too_close_to_tell": 1}, "mean_difference": 0.095, "mean_absolute_difference_as_percent_of_the_mean_size": 0.0, "mean_absolute_difference_in_changes_between_members_as_percent_of_their_mean_size": null}, "PBEsol against r²SCAN": {"on_each_member's_sign": {"agree": 2, "disagree": 0}, "on_each_pair's_order": {"agree": 0, "disagree": 0, "too_close_to_tell": 1}, "mean_difference": 0.16, "mean_absolute_difference_as_percent_of_the_mean_size": 0.1, "mean_absolute_difference_in_changes_between_members_as_percent_of_their_mean_size": null}}}, {"quantity": "shift from the substrate's own line, of a surface atom that the species has changed, in eV", "methods_and_checks": ["Plane-wave PAW DFT in VASP 6.6.1, as the difference of total energies with and without a core hole, corrected on a surface for the hole's periodic images. Each functional takes the same structure, which r²SCAN+rVV10 in our DFT code relaxed, mostly from a learned potential's proposal. Each element's binding energies are tied to one measured line, so the functionals' agreement on their size shows little, and it's their changes between members that test them. The runs have a frozen core, and on our test molecules r²SCAN's 2p shifts of Al, Si, P and S were on average 6 to 7% larger than all-electron PySCF's, by up to 0.6 eV, and some metals' were off by as large a share or more. A small shift whose initial- and final-state parts nearly cancel can be off by a larger one. A member with unlike atoms of an element gives the sort that its note names. Unless the quantity names an element, that atom can be of another element from one member to the next, as the one that binds comes first. Outside metals each face has its own zero, its vacuum level, so a change of binding energy between faces includes that of their potentials, and spectra wouldn't show it as it stands. Members can differ in their site and coverage, and their own records have the known errors."], "members": [{"member": "0", "note": "4f7/2 of surface Ir bonded to 9 Ir, and to W of the species; its sort is unchecked against measurements", "r²SCAN": -0.04, "RPBE": -0.02, "PBEsol": 0.0}, {"member": "1", "note": "4f7/2 of surface Ir bonded to 9 Ir, and to W of the species; its sort is unchecked against measurements", "r²SCAN": -0.12, "RPBE": -0.14, "PBEsol": -0.15}], "agreement": {"margin": 0.1, "all methods": {"on_each_member's_sign": {"agree": 1, "disagree": 0, "too_close_to_tell": 1}, "on_each_pair's_order": {"agree": 0, "disagree": 0, "too_close_to_tell": 1}}, "RPBE against r²SCAN": {"on_each_member's_sign": {"agree": 1, "disagree": 0, "too_close_to_tell": 1}, "on_each_pair's_order": {"agree": 0, "disagree": 0, "too_close_to_tell": 1}, "mean_difference": 0.0, "mean_absolute_difference_as_percent_of_the_mean_size": null, "mean_absolute_difference_in_changes_between_members_as_percent_of_their_mean_size": null}, "PBEsol against r²SCAN": {"on_each_member's_sign": {"agree": 1, "disagree": 0, "too_close_to_tell": 1}, "on_each_pair's_order": {"agree": 0, "disagree": 0, "too_close_to_tell": 1}, "mean_difference": 0.005, "mean_absolute_difference_as_percent_of_the_mean_size": null, "mean_absolute_difference_in_changes_between_members_as_percent_of_their_mean_size": null}}}]}